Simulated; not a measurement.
{"formula": "NpRu2Si2", "space_group": "I4/mmm", "property": "magnetic ground state among collinear orders", "method": {"name": "r²SCAN", "program": "dft", "known_error": "On compounds of Ce, Yb and the actinides in our tests, it told rightly whether a magnet has a net moment or is an antiferromagnet in 29 of 41, and gave moments to 30 of 43 that have no magnetic order."}, "notes": ["The moments are spins alone, and a site's is that within a sphere whose radius is about 0.4 of its atom's shortest bond.", "The values with spin–orbit coupling rest on a further run, with no atom moved and the spins started along c. All the others leave it out.", "A partly filled 5f shell has several states in r²SCAN, and a calculation can end in one that is up to 0.1 eV per atom above the lowest, with another gap and another ranking of the magnetic orders. In our tests, r²SCAN's volumes for metals with moments on uranium, plutonium or americium ran from 6% too small to 15% too large.", "The moments on neptunium are the spins alone, without the orbital moment, which opposes the spin and is usually as large or larger. The real moments on neptunium, and their order, may be quite different, and in many such metals they vanish.", "The fillings of the 5f orbitals in these states weren't compared, so some of the difference between them may not be a coupling of the spins.", "DFT can miss strong correlation in the 5f bands of neptunium, so the real states at the Fermi level may be quite different.", "r²SCAN can give a metal moments that are too large, or that the real one lacks, and can choose the wrong order."], "caution": "Some of these results are doubtful; see the notes after them.", "values": {"magnetic_order": "antiferromagnetic", "kind_of_order_is_decided_in_this_method": true, "net_moment_μB_per_formula_unit": 0.0, "site_moments_μB": {"Np": [3.62, -3.62]}, "with_spin_orbit": {"sizes_of_spin_moments_μB": {"Np": 3.43}}, "without_it_on_the_same_k_points": {"sizes_of_spin_moments_μB": {"Np": 3.62}}, "list_of_orders": [{"order": "the ground state's order (spins opposed in all of the Np–Np pairs at 4.18 Å and half at 5.64 Å)", "energy_meV_per_magnetic_atom": -92}, {"order": "parallel spins", "energy_meV_per_magnetic_atom": 0}, {"order": "spins opposed in half of the Np–Np pairs at 4.18 Å and half at 5.64 Å", "energy_meV_per_magnetic_atom": 13.9}, {"order": "spins opposed in none of the Np–Np pairs at 4.18 Å and all at 5.64 Å", "energy_meV_per_magnetic_atom": 58}]}, "structure": {"cell": {"a": 4.18, "c": 9.624}, "sites": [["Np", "2a", 0, 0, 0], ["Ru", "4d", 0, 0.5, 0.25], ["Si", "4e", 0, 0, 0.3673]], "relaxed_in": "r²SCAN", "starting_structure": "a measured one from the Crystallography Open Database"}, "measured": ["The measured magnetic order of its Np atoms is antiferromagnetic, in an incommensurate modulation along c, by neutron diffraction, on a single crystal, at low temperature (Bonnisseau et al., Le Journal de Physique Colloques, 1988).", "A real order can be non-collinear, or repeat over a longer distance than any of the few arrangements that are calculated."], "ground_state": {"method": "r²SCAN", "program": "dft", "energy_above_hull_meV_per_atom": 0}, "notes_on_the_results": {"notes": ["By their coarse meshes of k-points, the list's energies can be several meV off.", "Spins are opposed in all of the Np–Np pairs at 4.18 Å and in half at 5.65 Å. The spins form alternating (110) layers, 3.0 Å apart.", "This is the lowest state found from four collinear starts. The list's distances and energies, per Np, are from rougher runs with fewer k-points, on the structure relaxed from parallel spins. With the two compared states relaxed and with the full k-points, this state lies 95 meV per Np below parallel spins."]}}